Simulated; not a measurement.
{"formula": "NaTbSe2", "space_group": "R-3m", "property": "band gap under pressure", "method": {"name": "r²SCAN+rVV10, from cells of slightly less and more volume with the shape and atoms relaxed, at 0 K", "program": "our DFT code", "known_error": "In our tests of r²SCAN on nine mostly stiff crystals without moments, the gap's dE/d ln V was on average 1.0 eV from the measured one and its dE/dP 7 meV per GPa, though a soft crystal's error per GPa can be many times that; none of those tests used our PAW files with 4f in the core."}, "notes": ["With 4f held in the core, the band edges are those of the other electrons, and the real crystal may have a 4f level between them.", "The remaining notes are on the crystal's structure and ground state.", "Tb is calculated as trivalent, with its 4f electrons held in the core, so their moment and levels are left out. Its PAW file is pslibrary's, regenerated with an added f projector that was set by agreement with VASP.", "The gap in r²SCAN+rVV10 is usually too narrow, but the 4f levels that are left out, above all Pr's and Tb's, can really lie inside a wide gap, and make the real one narrower still."], "values": {"gap_slope_with_pressure_meV_per_GPa": -53.6, "gap_slope_with_log_volume_eV": 2.32, "least_direct_gap_slope_with_log_volume_eV": 1.33, "hydrostatic_bulk_modulus_GPa": 43.3}, "structure": {"cell": {"a": 4.122, "c": 20.594}, "sites": [["Na", "3a", 0, 0, 0], ["Tb", "3b", 0, 0, 0.5], ["Se", "6c", 0, 0, 0.2446]], "relaxed_in": "r²SCAN+rVV10", "starting_structure": "a calculated one from the Materials Project"}, "ground_state": {"method": "r²SCAN+rVV10", "program": "our DFT code", "energy_above_hull_meV_per_atom": 0, "band_gap_eV": 2.15, "magnetic_order_without_4f_moments": "none"}, "notes_on_the_results": {"notes": ["With 2% less and more volume (steps of 0.02 in ln V), and the shape and atoms relaxed, the pressure changes by +0.90 and −0.83 GPa, which is a bulk modulus of 43.3 GPa. Each 1% of volume changes a by 0.25% and c by 0.49%.", "The r²SCAN+rVV10 gap changes by −48 meV when squeezed and by +45 meV when stretched, so dE/d ln V is 2.32 eV and dE/dP is −53.6 meV per GPa.", "The least direct gap changes by −27 meV when squeezed and by +26 meV when stretched, so its dE/d ln V is 1.33 eV and its dE/dP is −30.7 meV per GPa."]}, "run_times": {"this_property": ["Our DFT code, r²SCAN+rVV10 relaxation in a fixed cell, 5 runs (4 atoms, 392 k-points): from 9 s (1 step) to 15 s (2 steps) on 4 vCPUs (AMD EPYC), summing to 56 s.", "Our DFT code, r²SCAN+rVV10 single point with band energies, 3 runs (4 atoms, 108 k-points, bands at 39 k-points): 6 to 7 s each on 4 vCPUs (AMD EPYC), summing to 19 s.", "Together these used 5.0 vCPU-minutes."]}}